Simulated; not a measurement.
{"formula": "LiBaH3", "space_group": "Pm-3m", "property": "lattice thermal conductivity", "of": {"temperature_K": 600}, "method": {"name": "the phonons' Boltzmann equation with three-phonon, four-phonon and isotope scattering, and wave-like tunnelling between branches, on forces from r²SCAN", "program": "The DFT code, phono3py 4.13 and FourPhonon 1.3, with our own scripts for the force constants", "known_error": "In our tests near 300 K, some in PBEsol, crystals that were too anharmonic for this method or had imaginary modes came out at 0.3 to 4 times the measured value."}, "notes": ["The crystal is taken as perfectly ordered, and any mixing of its elements on one kind of site, as in a solid solution, would usually lower the conductivity, and greatly if their masses differ widely.", "Wavevectors q are in the reciprocal axes of the conventional cell.", "The remaining notes are on the crystal's structure and ground state.", "The gap in r²SCAN is typically 20 to 30% too narrow, by our tests."], "caution": "Some of these results are doubtful; see the notes after them.", "values": {"conductivity_W_per_m_K": null}, "structure": {"cell": {"a": 3.999}, "sites": [["Li", "1a", 0, 0, 0], ["Ba", "1b", 0.5, 0.5, 0.5], ["H", "3d", 0.5, 0, 0]], "relaxed_in": "r²SCAN", "starting_structure": "a calculated one from the Materials Project"}, "ground_state": {"method": "r²SCAN", "program": "dft", "energy_above_hull_meV_per_atom": 0, "magnetic_order": "none"}, "notes_on_the_results": {"notes": ["The conductivity isn't settled, since at 600 K the calculated widths of its phonons are on average 10.6% of their frequencies, and we trust this perturbation theory only up to 8%. The fitted force constants give no imaginary phonon.", "The solution itself came to 2.93 W/(m K), as a mean over directions. That and the figures below may be far off, and count as no values. In our tests, crystals that were too anharmonic mostly came out at 0.4 to 0.9 times their measured conductivities, but CuI at 4 times. The force constants were fitted to the forces in 74 randomly displaced supercells, with Born charges found by perturbation theory with r²SCAN.", "The heat capacity is 2.71 MJ/(m³ K). In displacements as large as classical thermal motion's, the cubic forces are 23% of the harmonic ones. The strongest bonds set that figure, which says little of a loosely held atom. Over all the modes, most of which carry little heat, the phonons' widths are on average 10.6% of their frequencies. Four-phonon collisions make 13% of the scattering of those that carry the heat.", "Half of the heat is carried by phonons below 64 cm⁻¹, and nine tenths below 338, in a spectrum that reaches 1080 and whose widest gap runs from 125 to 281. Half is carried by free paths of over 16 nm, in modes that hold 1.2% of the heat capacity. Half is carried by phonons that are faster than 2.6 km/s, and half by those that live longer than 6.5 ps. These medians follow whichever modes still carry the heat, so more scattering can raise them.", "By frequency, in steps of 100 cm⁻¹ from zero, the shares of the heat are 80, 6, 1, 5, 0, 0, 2 and 1%, with 5% above 800. By branch, counted from the lowest at each wavevector, the first 6 carry 24, 28, 34, 2, 2 and 2%, and the other 9 together 9%.", "These are the 8 modes with the largest shares of the heat on this mesh of 2,197 wavevectors, each with its number of equivalent wavevectors, its frequency, speed and lifetime, and their joint share: branch 3 at q = (1/13, 0, 0), ×6, 30 cm⁻¹, 4.7 km/s, 23 ps, 6.3%; branch 3 at q = (1/13, 1/13, 0), ×12, 43 cm⁻¹, 4.5 km/s, 11 ps, 4.7%; branch 1 at q = (1/13, 1/13, 0), ×12, 28 cm⁻¹, 3.0 km/s, 21 ps, 4.0%; branch 3 at q = (2/13, 1/13, 0), ×24, 65 cm⁻¹, 3.9 km/s, 6.9 ps, 3.7%; branch 3 at q = (2/13, 1/13, 1/13), ×24, 70 cm⁻¹, 3.5 km/s, 6.0 ps, 2.6%; branch 1 at q = (2/13, 1/13, 0), ×24, 43 cm⁻¹, 2.6 km/s, 10 ps, 2.5%; branch 2 at q = (1/13, 1/13, 0), ×12, 29 cm⁻¹, 3.0 km/s, 13 ps, 2.5%; branch 3 at q = (1/13, 1/13, 1/13), ×8, 52 cm⁻¹, 4.2 km/s, 10 ps, 2.3%. The modes nearest Γ also stand for the longer waves that the mesh misses, so their shares, and those of the lowest frequencies, depend on the mesh.", "It would be 17% higher without four-phonon scattering, 2% higher with one isotope of each element, and 2% lower by relaxation times, which treat every collision as resisting the flow. Tunnelling between modes gives 12% of it, or 0.35 W/(m K), which is left out of the shares of the heat above. Our own correction for the longest sound waves, which phono3py's mesh samples poorly, gives 9% of the conductivity. In grains of 100 nm, whose walls scatter every phonon, it is 2.42 W/(m K), or 83% as much. Of the heat in those grains, tunnelling aside, half is carried below 70 cm⁻¹ and nine tenths below 607, and the lowest three branches carry 82%. Tunnelling isn't calculated again for the mean values without four-phonon scattering, with one isotope of each element and in grains, but is held at 0.35 W/(m K).", "By the fitted force constants, the lowest optical mode at Γ is 281 cm⁻¹, with 83% of its kinetic energy on Li and 11% on H; and the lowest mode of the waves that double the cell, at M, is 71 cm⁻¹, with 100% of its kinetic energy on Ba.", "At 600 K its phonons are strongly damped. Heat then also shifts their frequencies, which is left out, and can change the value by a third or more. Hydrogen's zero-point motion is large, and its effect on the force constants is left out. In our test, r²SCAN gave LiH 1.5 times its measured conductivity, and NaH 3 times a pressed pellet's.", "A separate calculation of its harmonic spectrum, by frozen waves, found no imaginary mode at its own wavevectors.", "The remaining notes are on the crystal's structure and ground state.", "Learned potentials relaxed some other structures of this formula and put them higher, and DFT didn't calculate them, so one may still be lower."]}, "run_times": {"this_property": ["Drawing of randomly displaced supercells: 1 s on 4 vCPUs (AMD EPYC).", "r²SCAN single point, 74 runs: from 7 s (20 atoms, 16 k-points) to 16 s (30 atoms, 18 k-points) on 4 vCPUs (AMD EPYC), summing to 13 min.", "r²SCAN single point, 4 runs (30 atoms): from 8 s (36 k-points) to 8 s (48 k-points) on 16 vCPUs (AMD EPYC), summing to 32 s.", "r²SCAN DFPT permittivity and Born charges with their ground state (5 atoms, 128 k-points, further k-points of its own for the field's response): 8 s on 4 vCPUs (AMD EPYC).", "phono3py and FourPhonon, phonon Boltzmann transport with three-phonon scattering and randomly sampled four-phonon processes, after a fit of force constants to given forces (5 atoms, 2,197 three-phonon q-points): 55 s on 16 vCPUs (AMD EPYC).", "Together these used 78 vCPU-minutes."]}}